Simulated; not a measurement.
{"formula": "C2H12N6O8S2Zn", "space_group": "I-42d", "property": "electric field gradients and quadrupole couplings", "method": {"name": "r²SCAN+rVV10", "program": "dft", "known_error": "In our tests on 74 crystals, 83 quadrupole couplings of various elements lay typically 10% from the measured ones, and within 25% four times in five, though small ones can be far off."}, "notes": ["The gradients are for atoms at rest. Vzz is the tensor's principal value of largest size. A coupling is the size of eQVzz/h, for the isotope's tabulated quadrupole moment Q (Stone, IAEA, INDC(NDS)-0833, 2021). A site's number counts its element's sites in the structure's order.", "Our tests had no ²H, and no ¹⁴N in a molecule. Where water or a CH₃, NH₃ or NH₄ group turns, a measured coupling is an average, and can be far smaller.", "The remaining notes are on the crystal's structure and ground state.", "The gap in r²SCAN+rVV10 is typically 20 to 30% too narrow, by our tests."], "values": {"sites": {"Zn": {"Vzz_1e21_V_per_m2": 5.22, "asymmetry": 0.0, "isotope": "67Zn", "quadrupole_coupling_size_MHz": 15.4, "highest_NQR_line_MHz": 4.62}, "C": {"Vzz_1e21_V_per_m2": 2.78, "asymmetry": 0.02}, "O1": {"Vzz_1e21_V_per_m2": 13.7, "asymmetry": 0.37, "isotope": "17O", "quadrupole_coupling_size_MHz": 8.48, "highest_NQR_line_MHz": 2.48}, "O2": {"Vzz_1e21_V_per_m2": 12.9, "asymmetry": 0.11, "isotope": "17O", "quadrupole_coupling_size_MHz": 8.01, "highest_NQR_line_MHz": 2.4}, "N1": {"Vzz_1e21_V_per_m2": -8.48, "asymmetry": 0.32, "Vzz_axis": "at 90° to the line to its nearest atom, an H", "isotope": "14N", "quadrupole_coupling_size_MHz": 4.19, "highest_NQR_line_MHz": 3.48}, "N2": {"Vzz_1e21_V_per_m2": -8.63, "asymmetry": 0.31, "Vzz_axis": "at 86° to the line to its nearest atom, an H", "isotope": "14N", "quadrupole_coupling_size_MHz": 4.26, "highest_NQR_line_MHz": 3.53}, "H1": {"Vzz_1e21_V_per_m2": 3.45, "asymmetry": 0.19, "isotope": "2H", "quadrupole_coupling_size_MHz": 0.238, "highest_NQR_line_MHz": 0.19}, "H2": {"Vzz_1e21_V_per_m2": 3.65, "asymmetry": 0.18, "isotope": "2H", "quadrupole_coupling_size_MHz": 0.253, "highest_NQR_line_MHz": 0.201}, "H3": {"Vzz_1e21_V_per_m2": 3.55, "asymmetry": 0.17, "isotope": "2H", "quadrupole_coupling_size_MHz": 0.245, "highest_NQR_line_MHz": 0.194}, "S": {"Vzz_1e21_V_per_m2": -2.42, "asymmetry": 0.42, "isotope": "33S", "quadrupole_coupling_size_MHz": 4.07, "highest_NQR_line_MHz": 2.09}}}, "structure": {"cell": {"a": 9.433, "c": 14.039}, "sites": [["Zn", "4a", 0, 0, 0], ["C", "8d", 0.4871, 0.25, 0.125], ["O", "16e", 0.076, 0.6671, 0.1883], ["O", "16e", 0.1101, 0.1525, 0.1808], ["N", "8d", 0.628, 0.25, 0.125], ["N", "16e", 0.0829, 0.1781, 0.6916], ["H", "16e", 0.0285, 0.1356, 0.7467], ["H", "16e", 0.1897, 0.1802, 0.6937], ["H", "16e", 0.1821, 0.696, 0.5748], ["S", "8d", 0.0226, 0.25, 0.125]], "relaxed_in": "r²SCAN+rVV10", "starting_structure": "a calculated one from the Materials Project"}, "ground_state": {"method": "r²SCAN+rVV10", "program": "dft", "energy_above_hull_meV_per_atom": 42, "magnetic_order": "none"}, "notes_on_the_results": {"notes": ["By Löwdin's projections, N1's p orbital along the axis of Vzz holds 1.69 electrons, and the two across it 1.28 each on average; N2's p orbital along the axis of Vzz holds 1.69 electrons, and the two across it 1.28 each on average. These counts move charge from anions to cations, so they compare only between sites with like neighbours, and to about 0.03 electron. In our tests such counts followed large changes of a gradient, but not always those of about 10%."]}, "run_times": {"this_property": ["r²SCAN+rVV10 single point with electric field gradients (62 atoms, 75 k-points): 20 s on 16 vCPUs (AMD EPYC).", "r²SCAN+rVV10 single point (62 atoms, 75 k-points): 30 s on 16 vCPUs (AMD EPYC).", "Together these used 13 vCPU-minutes."]}}